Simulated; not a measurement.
{"kind": "the pinning of a ferroelectric domain wall by a point defect", "material": "Hf₀.₅Zr₀.₅O₂ (ordered, in planes that alternate along c)", "phase": "the polar orthorhombic phase (Pca2₁), with its long axis a, its polar and spacer layers of oxygen stacked along b, and its polar axis c. Its non-polar parent is taken as the cubic fluorite", "condition": "on its own relaxed lattice", "wall": "180° wall on (010), with the tetragonal pattern reversed and the polar layers in register, which is locally Pbca", "domains": "B is A under the operation (a,b,−c) about a cation's site of the cubic fluorite. The tetragonal pattern is the oxygen columns' alternating shift along a.", "route": "As the wall moves, the threefold oxygens pass through the cations' plane, into the next tetrahedron along c. A layer that is half switched shears towards the monoclinic phase, and isn't counted as a form of this wall.", "defect": "Zr in place of Hf, neutral", "site": "at (0, 0, 0) of the non-polar parent's cell", "method": "Plane-wave PAW DFT at 0 K, with no applied field and no zero-point energy, in our DFT code, whose builds are named with the runs below. The main method is r²SCAN+rVV10, on whose forces the structures were relaxed. The periodic cell has 168 sites and two walls, and is 35 Å long. Its vectors are held at the clean cell's, midway through a step. The defect repeats every 7.3 Å along the wall, one to 53 Å², and every energy is for that area. One wall was put at 4 places, 5.0 Å apart. At each, the defect began on its own site, wherever the switching had carried that, and its diffusion wasn't searched. Deep in a domain the defect lies 11.3 Å or more from either wall. Each time DFT relaxed it, the learned potential PET-MAD then relaxed 11 shaken copies, and DFT tried the lowest other forms that it found, and those from the wall's other places, if any. PET-MAD also relaxed up to 10 starts each time with one nearby oxygen moved by about 1 Å. DFT tried up to three low forms from those, and any like forms from the other places, short of a hop, which lowered none of the structures. A wall's stated distance leaves out any slide or lean of under a fifth of a step. At its lowest place, the host's moves and any empty site count from a clean cell whose wall lies only about there, which can shift them by 0.1 Å or more. A climbing elastic band joins each place to the next. It began on the clean wall's path, and on another too where PET-MAD found a lower one from other orders of the moving rows. The values in r²SCAN, PBEsol, LDA and HSE06 are single points on the main method's structures, stretched to each one's own lattice, which tend to agree better than separate relaxations would. Our DFT code's energies are on a shifted 2×2×1 k-mesh, at a cutoff of 540 eV (510 in HSE06). Its search for lower electronic states was on for each of those points, which were closed shells, without spin.", "numerical_checks": "For 55 cases in AlN, GaN and ZnO, a cell of 1.5 or 2 times the area, with longer columns, changed 54 bindings by 0.012 eV on average (7% of their mean size, and 0.15 eV at most, though some under 0.04 eV rose by half or more), and one by 0.22 eV, or 46% (GaN's N vacancy with a charge of +3, which took another form in the wider cell). But the barrier through the defect, less the clean wall's, fell in 46 of the 47 that have one, on average by about 100% of its mean size, and in nine enough to change its sign. For three defects in PbTiO₃, at 2.25 times the area, those two changes were 27% and 87%. For six at HfO₂'s Pbca wall, at twice the area, they were 7% and 104%, and for a charged vacancy the second changed sign. At another of HfO₂'s (010) walls three bindings fell by 8 to 38%, most for a charged vacancy that had held the wall partway through a step. So barriers, and such bindings, hold only for the cell that is named. Other walls of fluorites, and the niobates, hadn't been compared so. In 16 cases VASP's bindings on the same structures differed by 4% on average. Three times as many shaken copies changed none of 15 defects in AlN, HfO₂ and PbTiO₃ by over 1 meV, but shakes can miss a lower form altogether. Only fluorites can have had such starts, and the method says if they did. ", "series": ["The 180° wall on (010), with the tetragonal pattern reversed and the polar layers in register, which is locally Pbca, moving so that the threefold oxygens pass through the cations' plane, into the next tetrahedron along c, in Hf₀.₅Zr₀.₅O₂ (ordered, in planes that alternate along c), on its own relaxed lattice, with a defect at (0, 0, 0) of the non-polar parent's cell, in a supercell of 168 sites, changing the defect", "The 180° wall on (010), with the tetragonal pattern reversed and the polar layers in register, which is locally Pbca, moving so that the threefold oxygens pass through the cations' plane, into the next tetrahedron along c, in Hf₀.₅Zr₀.₅O₂ (ordered, in planes that alternate along c), with Zr in place of Hf, neutral, at (0, 0, 0) of the non-polar parent's cell, changing the biaxial strain", "The 180° wall on (010), with the tetragonal pattern reversed and the polar layers in register, which is locally Pbca, moving so that the threefold oxygens pass through the cations' plane, into the next tetrahedron along c, with Zr in place of a cation, neutral, at (0, 0, 0) of the non-polar parent's cell, in a supercell of 168 sites, changing the crystal"], "lab_check": "No measured wall energy, barrier or binding energy was found for HfO₂ or ZrO₂, so these values are unchecked. Of the first twelve 180° walls calculated in Hf₀.₅Zr₀.₅O₂, the main method's lowest is the one that is locally Pbca, which is the one that has been imaged (PMC8814215). That is a weak test, since earlier calculations agree. A preprint's line scans find more La at two of HfO₂'s walls than in the domains (arXiv:2603.15041), and our mark, set beforehand, was that La paired with a vacancy binds by over 0.05 eV at more than half of the walls. It does so at four of the six that were calculated, one of them by only 0.07 eV, and the other two give no binding, since the vacancy hops. That too is weak, as it tests only a sign, and our rule for telling a hop was settled after those runs.", "frame": "The wall lies in the xy plane, with the domain A above it and B below, and a step moves it upwards, so that B grows. From the non-polar parent, A's cations are shifted against its anions towards +x, and B's towards −x, and at a 90° wall both towards +z as well. A row is a line of atoms along x.", "meanings": "The binding energy is how far the lowest of the wall's places lies below the defect deep in the domain that it prefers. It's about zero or negative for a defect that repels the wall. The highest climb is the largest rise from any place to a later one as the wall passes, where steps beyond those calculated are taken to have the clean barrier.", "binding_energy_eV": {"r²SCAN+rVV10": 0.001, "r²SCAN": 0.002, "PBEsol": 0.001, "LDA": 0.0, "HSE06": 0.001}, "energy_deep_in_B_less_that_deep_in_A_eV": {"r²SCAN+rVV10": 0.001, "r²SCAN": 0.0, "PBEsol": 0.0, "LDA": 0.001, "HSE06": -0.001}, "clean_wall's_barrier_eV": {"r²SCAN+rVV10": 0.743, "r²SCAN": 0.774, "PBEsol": 0.729, "LDA": 0.766, "HSE06": 0.849}, "barrier_of_the_step_through_the_defect_upwards_and_downwards_eV": {"r²SCAN+rVV10": [0.748, 0.741], "r²SCAN": [0.781, 0.775], "PBEsol": [0.733, 0.727], "LDA": [0.771, 0.764], "HSE06": [0.853, 0.848]}, "highest_climb_to_pass_the_defect_upwards_and_downwards_eV": {"r²SCAN+rVV10": [0.751, 0.749], "r²SCAN": [0.782, 0.78], "PBEsol": [0.736, 0.735], "LDA": [0.774, 0.773], "HSE06": [0.855, 0.854]}, "agreement": "Every method puts the defect's binding energy to the wall within 0.02 of zero. Every method puts the barrier of the step through the defect, as the mean of its two directions, less the clean wall's within 0.02 of zero. Every method puts the highest climb to pass the defect, in the harder direction, less the clean wall's barrier within 0.02 of zero.", "as_the_wall_passes": {"states": ["defect deep in A", "wall 8.8 Å below the defect", "top of band 1", "wall 3.8 Å below the defect", "top of band 2", "wall 1.2 Å above the defect", "top of band 3", "wall 6.3 Å above the defect", "defect deep in B"], "energies_eV": {"r²SCAN+rVV10": [0.0, 0.0, 0.738, -0.001, 0.747, 0.006, 0.75, 0.001, 0.001], "r²SCAN": [0.0, -0.001, 0.768, -0.002, 0.779, 0.004, 0.779, 0.0, 0.0], "PBEsol": [0.0, 0.0, 0.725, -0.001, 0.733, 0.005, 0.735, 0.001, 0.0], "LDA": [0.0, 0.001, 0.762, 0.0, 0.771, 0.006, 0.774, 0.002, 0.001], "HSE06": [0.0, -0.001, 0.845, -0.002, 0.851, 0.003, 0.853, 0.0, -0.001]}}, "in_r²SCAN+rVV10": {"clean_wall_energy_mJ_per_m2": -31, "single_domain": {"lattice_Å": {"a": 5.251, "b": 5.039, "c": 5.063}, "change_of_polarisation_as_the_wall_passes_by_Berry_phases_µC_per_cm2": 134.4}, "deep_in_A": {"Zr in place of Hf": {"distances_to_the_nearest_counter_ions_Å": [2.04, 2.13, 2.14, 2.15, 2.16, 2.24, 2.25, 3.28], "Bader_charge": 2.69}, "furthest_move_of_a_host_atom": "O, by 0.02 Å"}, "deep_in_B": {"Zr in place of Hf": {"distances_to_the_nearest_counter_ions_Å": [2.04, 2.13, 2.14, 2.15, 2.16, 2.24, 2.25, 3.28], "Bader_charge": 2.69}, "furthest_move_of_a_host_atom": "O, by 0.02 Å"}, "at_the_lowest_of_the_wall's_places": {"Zr in place of Hf": {"distances_to_the_nearest_counter_ions_Å": [2.05, 2.13, 2.13, 2.15, 2.17, 2.24, 2.24, 3.32], "Bader_charge": 2.69}, "furthest_move_of_a_host_atom": "O, by 0.02 Å"}}, "from_the_last_filled_level_to_the_first_empty_one_on_the_k-mesh_deep_in_A_deep_in_B_and_at_the_lowest_place_eV": {"r²SCAN+rVV10": [4.58, 4.58, 4.58], "HSE06": [5.69, 5.7, 5.7], "with_the_walls_and_no_defect": {"r²SCAN+rVV10": 4.6, "HSE06": 5.72}}, "structure_in_r²SCAN+rVV10": {"about": "The atoms within 3.9 Å of the defect at the lowest of the wall's places, in Å from it.", "atoms": ["Zr 0.000 0.000 0.000", "O 0.671 -0.858 -1.732", "O 0.656 1.774 -0.979", "O -1.269 -1.406 0.976", "O 1.257 1.069 1.381", "O -1.883 0.488 -0.952", "O 1.257 -1.570 0.979", "O -1.269 1.232 1.383", "O -1.852 -2.139 -1.743", "O 3.190 0.484 -0.950", "Zr 2.529 2.292 -0.001", "Zr -2.537 2.289 -0.002", "Zr 2.531 -0.335 2.349", "Zr -2.536 -0.333 2.348", "Hf -0.001 2.627 2.340", "Hf -0.002 -2.627 2.343", "O 0.681 -0.881 3.343", "O 0.645 -3.480 -0.974", "Zr -2.513 -0.343 -2.697", "Zr 2.556 -0.343 -2.697", "Hf 0.019 -2.616 -2.706", "Hf 0.018 2.639 -2.704", "Zr 2.526 -2.962 -0.002", "Zr -2.534 -2.959 -0.001"]}, "run_times": ["r²SCAN+rVV10 relaxation of the unit cell in our DFT code, with starts or steps proposed by the learned potential PET-MAD, and its Berry phases (12 atoms): 55 s on 8 vCPUs (AMD EPYC).", "r²SCAN+rVV10 relaxations and elastic bands of a clean wall in our DFT code, with starts or steps proposed by the learned potential PET-MAD (84 atoms): 2,424 s on 8 vCPUs (AMD EPYC).", "r²SCAN+rVV10 single points in our DFT code, with a search for lower electronic states (84 atoms): 437 s on 8 vCPUs (AMD EPYC).", "r²SCAN+rVV10 relaxations and elastic bands of the clean wall in the defect's cell, in our DFT code, with starts or steps proposed by the learned potential PET-MAD (168 atoms): 2,375 s on 16 vCPUs (AMD EPYC).", "r²SCAN+rVV10 relaxations of the defect with the wall at one place, in our DFT code, with starts or steps proposed by the learned potential PET-MAD, 6 runs (168 atoms): 160 to 238 s each on 8 vCPUs (AMD EPYC).", "r²SCAN+rVV10 relaxations in our DFT code, where the defect's forms at the wall's places differed, from each other's: 5 s on 16 vCPUs (AMD EPYC).", "a search by the learned potential PET-MAD for forms of the defect with one anion moved far, and r²SCAN+rVV10 relaxations in our DFT code of any low ones, 6 runs: 61 to 106 s each on 16 vCPUs (AMD EPYC, Intel Xeon).", "r²SCAN+rVV10 elastic bands of one step of the wall, in our DFT code, with starts or steps proposed by the learned potential PET-MAD, 3 runs (168 atoms): 784 to 982 s each on 16 vCPUs (AMD EPYC).", "r²SCAN+rVV10 single points in our DFT code, with a search for lower electronic states, 2 runs (168 atoms): 890 to 976 s each on 16 vCPUs (AMD EPYC).", "r²SCAN relaxation of the unit cell in our DFT code, with starts or steps proposed by the learned potential PET-MAD, and its Berry phases (12 atoms): 61 s on 8 vCPUs (AMD EPYC).", "r²SCAN single points in our DFT code, with a search for lower electronic states, 2 runs (168 atoms): 510 to 1,174 s each on 16 vCPUs (AMD EPYC).", "PBEsol relaxation of the unit cell in our DFT code, with starts or steps proposed by the learned potential PET-MAD, and its Berry phases (12 atoms): 62 s on 8 vCPUs (AMD EPYC).", "PBEsol single points in our DFT code, with a search for lower electronic states, 2 runs (168 atoms): 117 to 292 s each on 16 vCPUs (AMD EPYC).", "LDA relaxation of the unit cell in our DFT code, with starts or steps proposed by the learned potential PET-MAD, and its Berry phases (12 atoms): 55 s on 8 vCPUs (AMD EPYC).", "LDA single points in our DFT code, with a search for lower electronic states, 2 runs (168 atoms): 130 to 233 s each on 16 vCPUs (AMD EPYC).", "HSE06 relaxation of the unit cell in our DFT code, with starts or steps proposed by the learned potential PET-MAD (12 atoms): 60 s on 8 vCPUs (AMD EPYC).", "HSE06 single points in our DFT code, with a search for lower electronic states, 2 runs (168 atoms): 93 to 153 s each on one H200."]}